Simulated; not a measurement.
{"material": "amorphous SiO₂/largely crystalline HfO₂ with an oxide layer of 75% C and 25% Dy", "family": "dipole layers between amorphous silica and largely crystalline hafnia", "design": {"dopant": "Dy", "codopant": "C", "share": 75}, "added_cations_1e14_per_cm2": {"C": 5.44, "Dy": 1.81}, "method": "Learned potentials made this structure. NEP89 quenched the two films, and PET-MAD relaxed them, and then, with every mass set to 25 u, melted the middle of the stack at 5000 K, held it at 3200 K for 4.5 ps, cooled it to 1400 K in 9 ps and then to 100 K, and relaxed it. r²SCAN in our DFT code at 500 eV (PAW, Γ point, dipole correction) then relaxed it for up to 12 steps, towards 0.12 eV/Å. Atoms tagged 0 stayed where the potentials put them, and those tagged 2 moved as one body. The undoped stacks' and crystalline oxides' values were calculated beforehand in our DFT code, with the same PAW files. A threshold shift is the vacuum step of a blank, which is the same stack with a layer of HfO₂, less this stack's. The learned potential is poor for open 4f shells, so it melted Y in place of Dy, and only the DFT relaxation tells the two apart. There Dy is trivalent, with its 4f electrons held in the core, so their levels are left out of the gap. In trials with C alone, no chain of bonds joined the silica to the hafnia in 12 of 16 cells. The shift of such a cell is that of two separate faces with the oxide between them, and not of a bonded gate stack. About half of the carbon was free CO₂.", "check_against_measurements": "This method missed its check: for six elements, differences between mean shifts were 0.32 V off, where 0.25 was allowed and predicting no change gives 0.44. That supports a large change's direction, and not its size. The other quantities are unchecked. No measured shift was compared for C. Measured with Dy alone, in other stacks: about −0.25 V from a 1 nm cap, of which an unknown share reached the interface (Van Elshocht et al., Journal of Vacuum Science and Technology B 27, 209, 2009).", "limits": "There is no silicon channel, gate metal or fixed charge, and the layer was put at the interface by hand. The potentials have no explicit long-range electrostatics. PET-MAD's energies favour large dipoles more than r²SCAN's do, so it probably exaggerates differences between layers. The slab's free faces can set its gap. The melt's height is fixed by an assumed volume for each oxide, which the added thickness mostly repeats.", "note": "This is one small glass. Its step scatters from glass to glass by 0.6 to 1.2 V, depending on the layer, so only the mean of many is a prediction. A state's shares are as our DFT code divides it among the atoms, and another division would give other shares.", "caution": "Some of these results are doubtful; see the notes after them.", "zero_of_the_shifts": "The blank only adds HfO₂ to HfO₂, which should shift nothing, yet its vacuum step lies 0.26 ± 0.05 V from that of the stack with no layer, for an unknown cause. So the zero of these shifts is unsure by about that much, and those from the blank were mostly more negative than the measured ones.", "r2SCAN": {"vacuum_step_hafnia_less_silica_eV": 1.199, "slab_gap_eV": 2.248, "highest_filled_state_shares": {"O": 0.96, "Si": 0.0, "Hf": 0.04, "Dy": 0.0, "C": 0.0}, "lowest_empty_state_shares": {"O": 0.55, "Si": 0.44, "Hf": 0.0, "Dy": 0.0, "C": 0.0}, "threshold_shift_V": -2.901, "largest_force_left_eV_per_angstrom": 1.035, "dopants": {"C": {"effective_coordination_number": 2.41, "oxygen_bond_angstrom": 1.22, "share_of_its_oxygens_on_Si": 0.13, "share_of_its_oxygens_on_Hf": 0.53}, "Dy": {"effective_coordination_number": 5.5, "oxygen_bond_angstrom": 2.239, "share_of_its_oxygens_on_Si": 0.0, "share_of_its_oxygens_on_Hf": 0.92}}, "Si_O_Si_bridges": 46, "oxygens_on_one_Si": 3, "O_O_bonds": 0}, "structure_from_the_learned_potentials": {"cell_angstrom": [10.5, 10.5, 30.0], "elements": "O O O O O Si Si Si Si O Si Si O O O O O O O O Si Si O O Si Si O O O O Si O O Si Si O O Si O O Si Si Si Si O Si O O O O O O Si Si O O O Si O O O O O Si O O O O O Si O O Hf O Hf Hf Hf Hf O O O O O O O O O O O Hf O O O O O O O O O O O O O O Hf Hf Hf O O O O O Hf Hf Hf O O O O O Hf Hf Hf Hf Hf Hf O Hf O Hf Hf O O O O O Hf Hf O O Hf O O O O O Dy O C O O O O O C C O O O C O O C C Dy O O", "tags": "01101001111001001110010101100011110000111111101110000111000000000011100122111121112121122122212112121221121221212121121212212222112211112122211211111111111111111111111", "positions_angstrom": [[1.5, 6.109, 8.643], [10.43, 1.063, 14.173], [0.818, 10.084, 12.011], [9.453, 1.032, 5.316], [10.31, 7.699, 12.255], [4.208, 8.184, 6.321], [9.647, 2.476, 6.111], [9.398, 6.483, 11.727], [0.974, 8.544, 11.528], [3.749, 9.356, 10.454], [7.238, 4.277, 9.581], [3.072, 6.487, 8.51], [7.533, 4.379, 8.012], [2.269, 1.591, 9.983], [8.498, 3.562, 5.697], [2.8, 2.696, 7.635], [3.559, 3.573, 11.281], [2.094, 1.752, 12.693], [5.288, 7.556, 11.697], [9.347, 2.106, 7.674], [7.524, 4.675, 6.426], [8.939, 2.049, 10.878], [7.769, 8.031, 7.755], [5.442, 2.476, 12.642], [6.704, 9.218, 7.784], [0.218, 7.034, 9.032], [9.888, 5.131, 12.546], [3.265, 4.152, 5.551], [8.193, 6.123, 6.041], [9.105, 8.671, 5.515], [2.602, 2.329, 11.335], [7.851, 1.678, 11.991], [9.068, 0.806, 9.827], [6.391, 1.171, 12.4], [9.963, 10.041, 5.827], [0.976, 9.902, 5.308], [5.645, 8.907, 6.6], [2.952, 1.328, 8.5], [5.673, 0.43, 11.158], [5.94, 3.413, 10.147], [6.388, 6.351, 11.517], [3.793, 7.852, 11.077], [0.555, 1.015, 12.727], [5.208, 3.664, 11.581], [9.713, 6.292, 10.116], [2.338, 2.895, 6.078], [5.162, 9.151, 15.739], [3.653, 6.657, 10.001], [6.833, 5.792, 10.043], [3.351, 7.867, 7.674], [0.69, 3.065, 5.946], [9.98, 10.101, 7.449], [4.397, 5.188, 6.189], [4.998, 10.211, 9.898], [5.98, 9.146, 9.222], [5.631, 5.072, 12.217], [5.934, 4.643, 5.986], [2.359, 10.478, 5.923], [3.961, 5.355, 7.757], [3.424, 9.337, 5.501], [2.252, 0.192, 7.555], [2.692, 1.472, 5.328], [4.458, 0.77, 8.763], [8.807, 7.499, 6.648], [10.143, 7.243, 7.511], [4.354, 6.725, 5.574], [0.76, 8.342, 9.894], [3.624, 10.01, 14.229], [8.525, 3.49, 10.236], [9.003, 0.622, 8.231], [7.481, 0.161, 7.801], [2.427, 7.896, 11.966], [3.944, 4.956, 24.263], [5.094, 3.205, 24.688], [8.006, 8.484, 20.493], [9.525, 1.236, 16.0], [9.046, 4.956, 16.422], [5.266, 3.284, 19.506], [10.344, 3.215, 24.692], [8.355, 6.74, 16.207], [3.976, 6.622, 20.955], [9.182, 3.264, 20.593], [2.652, 3.213, 24.639], [9.096, 1.293, 18.804], [5.414, 4.956, 22.874], [4.152, 4.962, 18.987], [6.708, 6.817, 21.058], [5.413, 8.458, 22.872], [10.34, 10.214, 24.687], [0.114, 10.207, 19.059], [7.898, 10.212, 24.638], [7.94, 8.462, 22.68], [5.415, 1.46, 22.869], [1.339, 1.338, 18.987], [2.649, 10.21, 24.635], [6.625, 4.976, 19.231], [9.35, 5.176, 18.477], [2.693, 1.465, 22.68], [8.632, 4.307, 14.234], [2.691, 8.464, 22.675], [6.502, 0.392, 13.829], [5.091, 10.208, 24.684], [5.089, 6.706, 24.687], [2.558, 7.346, 15.704], [5.355, 6.744, 19.445], [1.279, 10.215, 23.162], [8.19, 1.347, 20.594], [7.942, 4.961, 22.682], [10.34, 6.711, 24.688], [1.937, 10.208, 20.977], [7.897, 6.715, 24.638], [1.383, 5.097, 19.045], [6.533, 3.209, 23.162], [2.723, 1.603, 20.515], [1.282, 3.215, 23.164], [9.471, 10.155, 20.743], [1.457, 3.216, 20.961], [7.944, 1.464, 22.681], [6.913, 10.246, 20.968], [7.901, 3.212, 24.639], [2.782, 4.97, 20.548], [3.942, 8.458, 24.26], [9.192, 8.461, 24.266], [8.1, 4.951, 20.511], [6.528, 6.708, 23.163], [9.195, 4.961, 24.266], [2.648, 6.713, 24.631], [3.947, 1.458, 24.263], [1.437, 6.736, 21.008], [0.179, 6.722, 19.328], [6.53, 10.21, 23.162], [0.163, 8.464, 22.876], [7.273, 3.985, 16.614], [3.941, 3.349, 21.014], [10.092, 3.018, 16.674], [0.666, 6.773, 16.904], [9.196, 1.464, 24.267], [2.778, 8.344, 20.502], [0.165, 1.467, 22.876], [2.693, 4.958, 22.678], [1.278, 6.712, 23.159], [6.841, 8.147, 18.846], [6.711, 2.98, 20.942], [0.163, 4.962, 22.874], [1.328, 8.445, 19.062], [9.352, 8.393, 18.833], [8.077, 8.595, 17.063], [7.839, 6.728, 12.128], [7.606, 10.032, 13.96], [4.237, 1.558, 19.305], [4.151, 8.339, 19.146], [8.092, 9.997, 15.156], [6.229, 2.427, 17.793], [10.471, 5.372, 14.726], [9.654, 4.931, 13.868], [1.62, 7.06, 16.3], [4.716, 5.042, 15.374], [7.588, 1.819, 16.187], [5.394, 6.562, 16.981], [5.058, 5.782, 16.186], [10.374, 2.074, 11.654], [7.996, 9.452, 12.976], [4.396, 9.593, 14.989], [7.032, 2.747, 16.887], [0.129, 3.2, 18.968], [9.236, 6.65, 20.718], [10.069, 10.161, 17.02]]}, "structure_after_r2SCAN": {"cell_angstrom": [10.5, 10.5, 30.0], "elements": "O O O O O Si Si Si Si O Si Si O O O O O O O O Si Si O O Si Si O O O O Si O O Si Si O O Si O O Si Si Si Si O Si O O O O O O Si Si O O O Si O O O O O Si O O O O O Si O O Hf O Hf Hf Hf Hf O O O O O O O O O O O Hf O O O O O O O O O O O O O O Hf Hf Hf O O O O O Hf Hf Hf O O O O O Hf Hf Hf Hf Hf Hf O Hf O Hf Hf O O O O O Hf Hf O O Hf O O O O O Dy O C O O O O O C C O O O C O O C C Dy O O", "tags": "01101001111001001110010101100011110000111111101110000111000000000011100122111121112121122122212112121221121221212121121212212222112211112122211211111111111111111111111", "positions_angstrom": [[1.5, 6.109, 8.643], [10.406, 0.853, 14.076], [0.897, 10.056, 11.89], [9.453, 1.032, 5.316], [10.353, 7.652, 12.21], [4.208, 8.184, 6.321], [9.647, 2.476, 6.111], [9.415, 6.475, 11.643], [1.018, 8.506, 11.5], [3.8, 9.352, 10.509], [7.248, 4.247, 9.591], [3.072, 6.487, 8.51], [7.533, 4.379, 8.012], [2.285, 1.608, 9.971], [8.498, 3.562, 5.697], [2.8, 2.696, 7.635], [3.592, 3.53, 11.312], [2.106, 1.686, 12.689], [5.318, 7.504, 11.711], [9.347, 2.106, 7.674], [7.524, 4.675, 6.426], [8.952, 2.037, 10.889], [7.769, 8.031, 7.755], [5.461, 2.404, 12.68], [6.704, 9.218, 7.784], [0.23, 7.054, 9.014], [10.007, 5.054, 12.191], [3.265, 4.152, 5.551], [8.193, 6.123, 6.041], [9.105, 8.671, 5.515], [2.635, 2.286, 11.356], [7.86, 1.716, 12.003], [9.051, 0.797, 9.821], [6.421, 1.123, 12.362], [9.963, 10.041, 5.827], [0.976, 9.902, 5.308], [5.645, 8.907, 6.6], [2.952, 1.328, 8.5], [5.744, 0.504, 11.036], [5.965, 3.379, 10.175], [6.418, 6.3, 11.544], [3.833, 7.831, 11.099], [0.572, 0.936, 12.681], [5.237, 3.603, 11.625], [9.638, 6.376, 10.014], [2.338, 2.895, 6.078], [6.126, 9.629, 16.695], [3.683, 6.673, 9.98], [6.839, 5.758, 10.054], [3.351, 7.867, 7.674], [0.69, 3.065, 5.946], [9.98, 10.101, 7.449], [4.397, 5.188, 6.189], [5.01, 10.208, 9.885], [5.958, 9.117, 9.198], [5.668, 5.02, 12.24], [5.934, 4.643, 5.986], [2.359, 10.478, 5.923], [3.961, 5.355, 7.757], [3.424, 9.337, 5.501], [2.252, 0.192, 7.555], [2.692, 1.472, 5.328], [4.458, 0.77, 8.763], [8.807, 7.499, 6.648], [10.143, 7.243, 7.511], [4.354, 6.725, 5.574], [0.825, 8.327, 9.861], [4.104, 10.427, 15.838], [8.552, 3.458, 10.19], [9.003, 0.622, 8.231], [7.481, 0.161, 7.801], [2.46, 7.858, 11.965], [4.064, 4.444, 23.654], [5.214, 2.693, 24.079], [8.142, 7.962, 19.932], [9.432, 0.862, 15.925], [9.082, 4.544, 15.965], [5.369, 2.787, 18.858], [10.464, 2.702, 24.083], [8.572, 6.364, 15.635], [4.127, 6.113, 20.357], [9.3, 2.74, 20.0], [2.772, 2.7, 24.03], [8.947, 0.874, 18.015], [5.534, 4.444, 22.265], [4.266, 4.484, 18.367], [6.846, 6.287, 20.456], [5.533, 7.946, 22.262], [10.46, 9.701, 24.078], [0.397, 9.618, 18.529], [8.019, 9.7, 24.028], [8.061, 7.949, 22.071], [5.535, 0.947, 22.26], [1.412, 0.881, 18.394], [2.769, 9.697, 24.025], [6.747, 4.448, 18.63], [9.425, 4.744, 17.984], [2.813, 0.952, 22.07], [8.671, 4.07, 13.704], [2.811, 7.951, 22.066], [6.491, 0.073, 13.604], [5.211, 9.696, 24.075], [5.209, 6.194, 24.078], [2.619, 7.196, 15.184], [5.498, 6.225, 18.85], [1.399, 9.702, 22.552], [8.287, 0.852, 19.968], [8.062, 4.448, 22.073], [10.46, 6.198, 24.079], [2.04, 9.697, 20.314], [8.017, 6.202, 24.028], [1.507, 4.618, 18.438], [6.653, 2.696, 22.553], [2.845, 1.105, 19.908], [1.403, 2.702, 22.554], [9.628, 9.772, 20.09], [1.597, 2.732, 20.352], [8.064, 0.952, 22.072], [7.048, 9.718, 20.348], [8.021, 2.7, 24.03], [2.914, 4.48, 19.944], [4.062, 7.945, 23.651], [9.312, 7.949, 23.656], [8.224, 4.454, 19.921], [6.649, 6.196, 22.554], [9.315, 4.448, 23.657], [2.768, 6.201, 24.021], [4.067, 0.946, 23.654], [1.592, 6.241, 20.408], [0.302, 6.233, 18.788], [6.65, 9.697, 22.553], [0.284, 7.951, 22.266], [7.19, 3.791, 15.979], [4.071, 2.85, 20.366], [10.122, 2.696, 16.251], [0.803, 6.388, 16.378], [9.316, 0.951, 23.657], [2.966, 7.834, 19.917], [0.285, 0.955, 22.267], [2.813, 4.446, 22.068], [1.398, 6.2, 22.55], [7.051, 7.531, 18.272], [6.812, 2.44, 20.288], [0.283, 4.45, 22.264], [1.538, 7.912, 18.452], [9.538, 7.899, 18.352], [8.283, 8.181, 16.574], [7.876, 6.68, 12.131], [7.706, 9.847, 13.602], [4.377, 1.005, 18.709], [4.354, 7.873, 18.572], [8.195, 9.656, 14.764], [5.926, 2.199, 16.859], [10.644, 4.812, 14.342], [9.769, 4.615, 13.455], [1.718, 6.804, 15.784], [4.316, 4.415, 15.15], [7.597, 1.653, 15.517], [5.388, 6.112, 16.337], [4.85, 5.227, 15.773], [10.405, 2.035, 11.618], [8.168, 9.535, 12.516], [5.103, 10.054, 16.298], [6.895, 2.544, 16.132], [0.271, 2.779, 18.43], [9.388, 6.138, 20.2], [10.227, 9.634, 16.568]]}, "notes_on_the_results": {"known_limit": "Where our DFT code holds a lanthanide's 4f shell in the core, it uses pslibrary's PAW files with an added f projector. That projector was set by agreement with VASP, so a repeat in VASP isn't wholly independent. "}, "run_times": ["melt and quench of 2 cells with the learned potential PET-MAD, 64 runs (167 atoms): 2,157 to 5,094 s each on 4 vCPUs (AMD EPYC, Intel Xeon).", "r²SCAN relaxation in our DFT code, 122 runs (167 atoms): 182 to 1,385 s each on 16 vCPUs (AMD EPYC, Intel Xeon).", "HSE06 single point in our DFT code, 4 runs (167 atoms): 470 to 719 s each on 16 vCPUs (AMD EPYC).", "r²SCAN relaxation in our DFT code (167 atoms): 643 s on 16 vCPUs (AMD EPYC)."]}